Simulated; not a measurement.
{"reaction": "[Ir(H₂O)₆]³⁺ + C₂H₈N₂ ⇌ [Ir(C₂H₈N₂)(H₂O)₄]³⁺ + 2 H₂O", "what": "Binding of C₂H₈N₂, to give Ir(III) with 1 × ethylenediamine, at a net charge of +3", "ligand": {"name": "ethylenediamine", "as_a_neutral_molecule": "C₂H₈N₂", "SMILES_without_its_movable_protons,_and_with_its_donors_numbered": "[NH2:1]CC[NH2:2]"}, "about": "An equilibrium in water at 25 °C and infinite dilution, of the sort that decides what wet etches, cleans and polishes dissolve and keep in solution. A complex here has one central atom, and is given in its lowest form found, with whatever number of bound waters that has. Ions and ligands are crossed to fill series, so many of these species would really precipitate, polymerise or react further, or form too slowly to be seen, and none of that is considered.", "series": ["Binding of C₂H₈N₂, to give M(III) with 1 × ethylenediamine, at a net charge of +3", "Binding of L, with a charge of 0, to give Ir(III) with 1 × L, at a net charge of +3", "Binding of C₂H₈N₂, to give Ir(III) with n × ethylenediamine, at a net charge of +3"], "method": {"solvent": "There are two models of the water, both inside a continuum. The fuller one gives each solute 12 explicit outer waters, beyond any that are bound to its centre. The other has no outer waters. The continuum has no hydrogen bonds, and hydrates small or highly charged ions too weakly, so without outer waters a reaction that neutralises charge is often too favourable by many powers of ten.", "structures": "The learned potential OrbMol-v2, with a cheap continuum and corrections from DFT, searched the number of bound waters, the donors, the protons' places, the shape and the conformation. The lowest forms were then relaxed in B3LYP-D4 by PySCF, in C-PCM water with SMD's radii, with def2-SVP on H to F, def2-TZVP on heavier atoms (less the main groups' f functions), and diffuse functions on N, chalcogens and halogens. They were ranked by their free energy in ωB97M-V, the main method, less 8 kJ/mol for each bound water, which is our estimate of its gain from outer waters. The lowest was given outer waters, as were any close second and any likely form with one or two more bound waters, which may last only among outer ones. The lowest of those was then taken, by that method and the potential's vibrations, or by DFT's own where those were in doubt. It's used in every method. The model with no outer waters uses the form from which that cluster was begun, which needn't be its own lowest. Except under its clusters, a species is described below as it is with no outer waters.", "outer_waters": "The learned potential searched about 250 arrangements of the outer waters on that form, and B3LYP-D4 relaxed the whole of the likeliest cluster in which the solute keeps its protons and ligands. Its vibrations are from one-sided differences of DFT's forces, less the potential's estimate of their anharmonic error. A solute X has the chemical potential of X(H₂O)₁₂, less that of (H₂O)₁₂ at a twelfth of the liquid's concentration. One minimum so stands for the liquid's many arrangements. Bound waters may come off as it relaxes, which leaves more than 12 outer ones, and those further ones are subtracted at water's own chemical potential. The solute's conformation isn't searched again among the waters, so it may keep an inner hydrogen bond that they would really open. A free ligand, or an ion with only water's ligands, usually has the mean of two or three independent searches. Any CCSD(T) value with outer waters is ωB97M-V's, plus what CCSD(T) changes in the reaction without them, in which each proton is for this counted as H₃O⁺ less H₂O. There is none if a species has another form among the waters.", "free_energies": "All methods share the terms for nuclear motion: a rigid rotor with B3LYP-D4's unscaled harmonic vibrations, from differences of its forces, with Grimme's free-rotor entropy for modes under about 100 cm⁻¹. Small imaginary wavenumbers, which waters' nearly free turns often give, count as real. The terms include the spin's multiplicity and the symmetry number, which for a complex and its clusters is that of its donors on the nearest ideal polyhedron, halved if it's chiral and its ligand isn't. A linear complex has the whole molecule's, if that is larger. Other forms, conformers and orbital degeneracy aren't counted. Solutes are at 1 mol/L, and water is the pure liquid.", "energies": "Final energies are single points by PySCF, in the def2-TZVPD basis with density fitting, in SMD's continuum of water at 25 °C, with SMD18's radii for Br and I and at least 2 Å for each metal. Elements past Kr have def2's scalar-relativistic core potentials, and there is no other relativity, no spin–orbit coupling and no counterpoise correction. The second continuum is C-PCM, with 1.2 times the van der Waals radii (1.32 Å for H, and at least 2.4 Å for metals) and no surface tensions. The values in a vacuum are on the same structures. There most ions with two or more negative charges don't bind their last electrons, which only the basis holds in. CCSD(T) is a composite estimate of its basis limit in a vacuum, with ωB97M-V's solvation energy added: Hartree–Fock in quadruple zeta, MP2's correlation extrapolated from triple and quadruple zeta (both by PySCF), and Psi4's DLPNO-CCSD(T) less its local MP2 in triple zeta, with its normal cut-offs, but for a tight one on pairs and looser ones on triples. The bases are jun-cc-pV(n+d)Z for H, B to F and Al to Cl, cc-pwCVnZ for the d block, and aug-cc-pwCVnZ less its highest diffuse shell for the heavier p block, with core potentials from Cu on. The d block's outer cores and the heavier p block's d shells are correlated, and other cores are frozen. On 14 small reactions of ours, the local approximation was 0.014 eV (0.6% of their mean size) from canonical CCSD(T) on average, and at most 0.04 eV (3%), and bound every complex a little too weakly.", "water": "With outer waters, a water molecule's chemical potential is the step from (H₂O)₁₂ to (H₂O)₁₃, by the means of about 16 searches of each. Without them, it's that of one molecule in the continuum, at 55.34 mol/L.", "properties": "Charges, spins and Wiberg's bond orders are of ωB97M-V's orbitals in SMD, in intrinsic atomic orbitals that are built on the free atoms' Hartree–Fock orbitals. The frontier levels are that calculation's too, where the lowest empty one is often a diffuse state, and the dipole is about the centre of mass.", "tests": "Of 464 species that were searched again with twice the starts, 13 came out over 14 kJ/mol lower with outer waters, which is 2.5 powers of ten in a constant, and 13 as much higher. The largest fall was 25 kJ/mol. Of 925 searches of outer waters on ions that had several, 1 ended over 25 kJ/mol above their middle one, or the lower of two. Such a stray is left out, but wouldn't be noticed in a complex with a ligand, which nearly always has only one. In 189 reactions with no outer waters, ωB97M-V/def2-QZVPPD was 2.9 kJ/mol from the main method on average (4.2% of their free energies' mean size). In 189 reactions with no outer waters, ωB97M-V by Psi4 was 0.9 kJ/mol from the main method on average (1.3% of their free energies' mean size).", "runs": "The runs below include those on rival forms, whose warnings needn't apply to the forms that are used."}, "doubts": ["Some of these results are doubtful; see the notes after them."], "results": [{"model": "with 12 outer waters", "equation": "[Ir(H₂O)₆]³⁺ + C₂H₈N₂ ⇌ [Ir(C₂H₈N₂)(H₂O)₄]³⁺ + 2 H₂O", "known_error": "Against 553 binding constants that were measured, or follow from measured constants, ωB97M-V's values with 12 outer waters were 2.5 powers of ten off on average (50% of their mean size), with a mean error of +1.8. The other methods' average misses were: PBE0-D3(BJ) 3.3, r²SCAN-D4 2.9, CCSD(T) 2.5 (on 131). Between like-charged cases that differ only in the ion or the ligand, the 2741 changes were off by 67% of their measured mean size, and 92% of the 1754 of a power of ten or more had the right sign. Within one oxidation state, the 2708 changes were off by 67% of their measured mean size, and 92% of the 1736 of a power of ten or more had the right sign. The check of ωB97M-V, whose marks were 2 powers of ten, 50% and 85%, was missed. For the 172 with a ligand that we class, like this one, as binding by two donors, the mean error was +2.3, with a standard deviation of 1.8. For the 21 with this ligand, the mean error was +2.8, with a standard deviation of 1.6. Too few have this case's charges or this ion to give an error for those.", "scatter": "Independent searches of one solute's outer waters scatter by about 6 kJ/mol, which here is a standard deviation of about 1.3 in the value.", "log₁₀ K of binding": {"ωB97M-V": 27.5, "PBE0-D3(BJ)": 28.7, "r²SCAN-D4": 26.8, "CCSD(T)": 30.8}, "agreement": "The 4 methods agree in sign, and span 4.0, or 15% of ωB97M-V's value. They share the structures and the model of the water, whose errors aren't in that spread."}, {"model": "with no outer waters", "equation": "[Ir(H₂O)₆]³⁺ + C₂H₈N₂ ⇌ [Ir(C₂H₈N₂)(H₂O)₄]³⁺ + 2 H₂O", "known_error": "Against 553 binding constants that were measured, or follow from measured constants, ωB97M-V's values with no outer waters were 9.3 powers of ten off on average (185% of their mean size), with a mean error of +9.3. The other methods' average misses were: PBE0-D3(BJ) 10.0, r²SCAN-D4 10.1, LC-ωPBE-D3(BJ) 10.4, CCSD(T) 9.1 (on 188). Between like-charged cases that differ only in the ion or the ligand, the 2741 changes were off by 121% of their measured mean size, and 93% of the 1754 of a power of ten or more had the right sign. Within one oxidation state, the 2708 changes were off by 120% of their measured mean size, and 93% of the 1736 of a power of ten or more had the right sign. The check of ωB97M-V, whose marks were 2 powers of ten, 50% and 85%, was missed. For the 172 with a ligand that we class, like this one, as binding by two donors, the mean error was +9.8, with a standard deviation of 4.6. For the 21 with this ligand, the mean error was +5.5, with a standard deviation of 1.2. Too few have this case's charges or this ion to give an error for those.", "log₁₀ K of binding": {"ωB97M-V": 34.3, "PBE0-D3(BJ)": 36.7, "r²SCAN-D4": 35.6, "LC-ωPBE-D3(BJ)": 36.9, "CCSD(T)": 37.6}, "agreement": "The 5 methods agree in sign, and span 3.3, or 10% of ωB97M-V's value. They share the structures and the model of the water, whose errors aren't in that spread.", "in_another_continuum": {"ωB97M-V in C-PCM": 39.7}}], "free_energy's_parts_kJ_per_mol": {"ωB97M-V energy in a vacuum": -314.0, "ωB97M-V SMD solvation": 127.7, "B3LYP-D4 nuclear motion, with spin and symmetry": -9.5, "total with no outer waters": -195.9, "ωB97M-V change to the model with outer waters": 38.9, "total with 12 outer waters": -157.0}, "species": [{"species": "[Ir(H₂O)₆]³⁺", "spin": "singlet", "spins_tried": ["singlet"], "coordination_number": 6, "shape": "octahedral", "bonds_to_the_centre": [{"donor": "H₂O", "B3LYP-D4_lengths_Å": [2.059, 2.059, 2.06, 2.06, 2.06, 2.06], "ωB97M-V_bond_orders": [0.39, 0.39, 0.39, 0.39, 0.39, 0.39]}], "ωB97M-V_charges_e": {"Ir": 1.42, "H₂O, on average": 0.26}, "most_positive_proton": {"on": "O", "ωB97M-V_charge_e": 0.458, "B3LYP-D4_bond_length_Å": 0.976}, "ωB97M-V_levels_eV": {"highest filled": -10.728, "lowest empty": 0.213}, "ωB97M-V_dipole_D": 6.64, "ωB97M-V_SMD_solvation_energy_kJ_per_mol": -2016.6, "CCSD_T1_diagnostic": 0.0139, "B3LYP-D4_zero_point_energy_kJ_per_mol": 412.2, "B3LYP-D4_symmetric_stretch_of_the_bonds_to_the_centre_cm⁻¹": 523, "symmetry_number": 24, "searched": {"relaxations by the learned potential": 264, "constitutions ranked by DFT": 4, "forms that DFT began to relax": 5}, "its_clusters_with_outer_waters": [{"hydrogen_bonds_given_to_the_outer_waters": 12, "hydrogen_bonds_taken_from_them": 3, "ωB97M-V_charge_on_them_e": 0.99, "B3LYP-D4_bonds_to_the_centre_Å": {"H₂O": [2.054, 2.056, 2.067, 2.069, 2.071, 2.079]}, "ωB97M-V_chemical_potential_less_that_with_no_outer_waters_kJ_per_mol": -102.0}, {"hydrogen_bonds_given_to_the_outer_waters": 12, "hydrogen_bonds_taken_from_them": 2, "ωB97M-V_charge_on_them_e": 0.99, "B3LYP-D4_bonds_to_the_centre_Å": {"H₂O": [2.05, 2.05, 2.054, 2.073, 2.081, 2.084]}, "ωB97M-V_chemical_potential_less_that_with_no_outer_waters_kJ_per_mol": -105.2}, {"hydrogen_bonds_given_to_the_outer_waters": 12, "hydrogen_bonds_taken_from_them": 3, "ωB97M-V_charge_on_them_e": 1.0, "B3LYP-D4_bonds_to_the_centre_Å": {"H₂O": [2.056, 2.058, 2.064, 2.066, 2.076, 2.078]}, "ωB97M-V_chemical_potential_less_that_with_no_outer_waters_kJ_per_mol": -105.7}]}, {"species": "C₂H₈N₂", "spin": "singlet", "most_positive_proton": {"on": "N", "ωB97M-V_charge_e": 0.289, "B3LYP-D4_bond_length_Å": 1.022}, "ωB97M-V_most_negative_donor's_charge_e": -0.72, "ωB97M-V_levels_eV": {"highest filled": -8.885, "lowest empty": 1.43}, "ωB97M-V_dipole_D": 0.48, "ωB97M-V_SMD_solvation_energy_kJ_per_mol": -39.3, "CCSD_T1_diagnostic": 0.0093, "B3LYP-D4_zero_point_energy_kJ_per_mol": 288.7, "symmetry_number": 2, "searched": {"relaxations by the learned potential": 132, "constitutions ranked by DFT": 1, "forms that DFT began to relax": 5}, "its_clusters_with_outer_waters": [{"hydrogen_bonds_given_to_the_outer_waters": 0, "hydrogen_bonds_taken_from_them": 2, "ωB97M-V_charge_on_them_e": -0.24, "ωB97M-V_chemical_potential_less_that_with_no_outer_waters_kJ_per_mol": 13.5}, {"hydrogen_bonds_given_to_the_outer_waters": 1, "hydrogen_bonds_taken_from_them": 2, "ωB97M-V_charge_on_them_e": -0.2, "ωB97M-V_chemical_potential_less_that_with_no_outer_waters_kJ_per_mol": 15.6}, {"hydrogen_bonds_given_to_the_outer_waters": 1, "hydrogen_bonds_taken_from_them": 2, "ωB97M-V_charge_on_them_e": -0.24, "ωB97M-V_chemical_potential_less_that_with_no_outer_waters_kJ_per_mol": 13.2}]}, {"species": "[Ir(C₂H₈N₂)(H₂O)₄]³⁺", "spin": "singlet", "spins_tried": ["singlet"], "coordination_number": 6, "shape": "octahedral", "opposite_each_other": ["H₂O and H₂O", "H₂O and amine N of C₂H₈N₂", "H₂O and amine N of C₂H₈N₂"], "bonds_to_the_centre": [{"donor": "amine N of C₂H₈N₂", "B3LYP-D4_lengths_Å": [2.054, 2.057], "ωB97M-V_bond_orders": [0.55, 0.54]}, {"donor": "H₂O", "B3LYP-D4_lengths_Å": [2.068, 2.069, 2.118, 2.118], "ωB97M-V_bond_orders": [0.38, 0.38, 0.3, 0.3]}], "ωB97M-V_charges_e": {"Ir": 1.27, "C₂H₈N₂": 0.78, "H₂O, on average": 0.24}, "most_positive_proton": {"on": "O", "ωB97M-V_charge_e": 0.455, "B3LYP-D4_bond_length_Å": 0.975}, "ωB97M-V_levels_eV": {"highest filled": -10.467, "lowest empty": 0.317}, "ωB97M-V_dipole_D": 4.69, "ωB97M-V_SMD_solvation_energy_kJ_per_mol": -1866.6, "CCSD_T1_diagnostic": 0.0137, "B3LYP-D4_zero_point_energy_kJ_per_mol": 583.7, "symmetry_number": 2, "searched": {"relaxations by the learned potential": 176, "constitutions ranked by DFT": 6, "forms that DFT began to relax": 7}, "B3LYP-D4_harmonic_wavenumbers_cm⁻¹": "10i 70 83 109 121 163 170 175 195 208 227 235 243 308 334 425 438 466 486 498 573 584 603 631 666 683 760 792 826 838 865 891 896 920 1006 1022 1066 1124 1164 1223 1278 1325 1333 1382 1429 1454 1462 1578 1587 1602 1615 1621 1637 3085 3091 3150 3159 3437 3439 3501 3504 3681 3687 3702 3707 3751 3754 3771 3775", "B3LYP-D4_atoms_Å": "Ir 0.000 0.000 0.000; N -1.400 -1.382 -0.593; C -1.506 -1.378 -2.084; C -0.105 -1.235 -2.645; N 0.534 -0.055 -1.985; H -1.112 -2.313 -0.268; H -2.320 -1.207 -0.174; H -1.989 -2.301 -2.432; H -2.131 -0.520 -2.369; H -0.119 -1.096 -3.735; H 0.503 -2.119 -2.406; H 1.552 -0.091 -2.111; H 0.223 0.810 -2.445; O 1.514 1.368 0.567; O -0.629 -0.048 2.022; O 1.304 -1.562 0.375; O -1.329 1.554 -0.312; H -1.437 0.471 2.186; H 2.241 -1.291 0.364; H 1.270 1.929 1.326; H -0.903 2.430 -0.272; H 1.796 1.982 -0.134; H 0.031 0.287 2.656; H 1.159 -1.989 1.239; H -1.833 1.536 -1.146", "its_clusters_with_outer_waters": [{"hydrogen_bonds_given_to_the_outer_waters": 11, "hydrogen_bonds_taken_from_them": 2, "ωB97M-V_charge_on_them_e": 0.75, "B3LYP-D4_bonds_to_the_centre_Å": {"amine N of C₂H₈N₂": [2.052, 2.061], "H₂O": [2.069, 2.077, 2.122, 2.132]}, "ωB97M-V_chemical_potential_less_that_with_no_outer_waters_kJ_per_mol": -69.4}], "the_first_cluster's_B3LYP-D4_atoms_Å": "Ir 0.000 0.000 0.000; N -1.395 -1.464 -0.349; C -1.432 -1.768 -1.807; C -0.012 -1.731 -2.339; N 0.597 -0.433 -1.925; H -1.182 -2.321 0.182; H -2.334 -1.161 -0.036; H -1.897 -2.749 -1.981; H -2.046 -0.998 -2.296; H 0.010 -1.830 -3.433; H 0.587 -2.540 -1.899; H 1.618 -0.486 -2.002; H 0.299 0.314 -2.568; O 1.472 1.522 0.248; O -0.631 0.311 2.002; O 1.326 -1.458 0.656; O -1.372 1.403 -0.657; H -1.562 0.656 2.093; H 2.258 -1.099 0.710; H 1.344 1.999 1.110; H -1.367 2.214 -0.064; H 1.427 2.235 -0.460; H -0.552 -0.551 2.496; H 1.053 -1.773 1.561; H -1.162 1.723 -1.579; O -0.301 5.473 -0.636; H -0.850 5.876 -1.328; H 0.101 6.221 -0.167; O 0.879 -2.862 5.364; H 0.537 -2.305 6.082; H 1.844 -2.824 5.467; O 1.340 3.432 -1.580; H 2.207 3.760 -1.924; H 0.849 4.216 -1.244; O -1.340 -3.940 1.395; H -2.235 -4.224 1.637; H -0.856 -4.762 1.215; O 0.733 2.612 2.576; H 0.302 1.757 2.785; H 1.246 2.875 3.355; O -3.019 1.513 2.103; H -3.421 1.704 2.964; H -2.704 2.373 1.752; O -4.041 -0.532 0.511; H -3.769 0.254 1.035; H -4.508 -0.170 -0.257; O -0.478 2.109 -3.048; H -0.980 2.645 -3.680; H 0.233 2.693 -2.678; O 3.641 -0.180 0.512; H 3.093 0.629 0.414; H 4.158 -0.046 1.322; O 0.021 -2.091 2.883; H 0.330 -2.366 3.779; H -0.512 -2.829 2.506; O -1.378 3.490 0.976; H -0.630 3.345 1.595; H -1.111 4.265 0.430; O 3.745 4.323 -2.538; H 4.503 3.936 -2.072; H 3.889 4.093 -3.470"}], "notes_on_the_results": {"doubts": ["C₂H₈N₂: In a cluster with outer waters: It has an imaginary wavenumber of 102i cm⁻¹, which was counted as real, so it may not be a minimum."]}, "run_times": ["a search by a learned potential (OrbMol-v2, with a cheap continuum), with single points by B3LYP-D4 in C-PCM water in PySCF, 3 runs (3 to 19 atoms): 18 to 113 s each on 8 vCPUs (AMD EPYC, Intel Xeon).", "relaxation of the likeliest forms by B3LYP-D4 in C-PCM water, in PySCF, 2 runs (19 to 28 atoms): 425 to 537 s each on 8 vCPUs (AMD EPYC).", "a search by a learned potential (OrbMol-v2, with a cheap continuum), with single points and forces by B3LYP-D4 in C-PCM water in PySCF, 2 runs (19 to 28 atoms): 163 to 437 s each on 8 vCPUs (AMD EPYC).", "relaxation of the likeliest forms by B3LYP-D4 in C-PCM water, in PySCF, 2 runs (3 to 12 atoms): 17 to 76 s each on 4 vCPUs (AMD EPYC).", "vibrations by B3LYP-D4 in C-PCM water, in PySCF, 2 runs (3 to 12 atoms): 5 to 132 s each on 4 vCPUs (AMD EPYC).", "def2-TZVPD single points in PySCF, in four functionals in SMD water, and in ωB97M-V also in C-PCM and a vacuum, 13 runs (3 to 25 atoms): 11 to 1,058 s each on 4 vCPUs (AMD EPYC, Intel Xeon).", "vibrations by B3LYP-D4 in C-PCM water, in PySCF, 2 runs (19 to 25 atoms): 270 to 660 s each on 16 vCPUs (Intel Xeon).", "a search of outer waters by a learned potential (OrbMol-v2, with a cheap continuum), 7 runs (48 to 61 atoms): 456 to 990 s each on 32 vCPUs (AMD EPYC, Intel Xeon).", "relaxation with outer waters by B3LYP-D4 in C-PCM water, in PySCF, 7 runs (48 to 61 atoms): 585 to 1,155 s each on 16 vCPUs (AMD EPYC).", "vibrations with outer waters by B3LYP-D4 in C-PCM water, in PySCF, 12 runs (48 to 61 atoms): 1,394 to 2,356 s each on 32 vCPUs (AMD EPYC, Intel Xeon).", "def2-TZVPD single points in PySCF, in three functionals in SMD water, 6 runs (48 to 55 atoms): 549 to 1,397 s each on 16 vCPUs (AMD EPYC).", "def2-TZVPD single points in PySCF, in three functionals in SMD water (61 atoms): 930 s on 32 vCPUs (AMD EPYC)."]}